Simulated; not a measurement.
{"formula": "CrO2", "space_group": "P4_2/mnm", "property": "relaxed structure and ground state", "method": {"name": "r²SCAN+rVV10", "program": "dft", "in_general": "The crystal is relaxed with density functional theory in a plane-wave PAW code, using r²SCAN+rVV10, with spin. That is r²SCAN, a meta-GGA functional, with the nonlocal rVV10 term for dispersion forces. DFT starts from a learned potential's guess (PET-MAD or PET-OMat) where that lies near the starting structure, and from the starting structure too where the guess goes far. A few collinear magnetic orders are tried wherever a moment survives, and the relaxation keeps the starting symmetry unless such an order lowers it. All this is at 0 K, for perfectly ordered crystals, without zero-point energy, spin–orbit coupling or a Hubbard U.", "caveats": ["The ground state's runs didn't search the filling of the open d or f shell, so a state of lower energy, perhaps with a gap, may have been missed."]}, "structure": {"cell": {"a": 4.391, "c": 2.909}, "sites": [["Cr", "2a", 0, 0, 0], ["O", "4f", 0.3026, 0.3026, 0]], "relaxed_in": "r²SCAN+rVV10", "starting_structure": "a measured one from the Crystallography Open Database", "before_relaxation": {"space_group": "P4_2/mnm", "cell": {"a": 4.421, "c": 2.917}, "sites": [["Cr", "2a", 0, 0, 0], ["O", "4f", 0.301, 0.301, 0]]}}, "values": {"volume_Å3_per_atom": 9.35, "density_g_per_cm3": 4.97, "formation_energy_eV_per_atom": -2.245, "cohesive_energy_eV_per_atom": 5.39, "band_gap_eV": 0.0, "magnetic_order": "ferromagnetic", "net_spin_moment_μB_per_formula_unit": 2.0, "largest_atomic_spin_moment_μB": 1.82}, "measured": ["Measured at an unlisted temperature: a = 4.421 Å and c = 2.917 Å (Baur and Khan, Acta Crystallographica B, 1971; COD 9007540). The relaxed volume is 1.6% smaller. In the measured cell, the relaxed fractional coordinates put every atom within 0.01 Å of its measured place."], "notes_on_the_results": {"notes": ["Relaxed CrO₂: space group P4_2/mnm, 6 atoms in the primitive cell, 9.35 Å³ per atom, 4.97 g/cm³", "Neighbours: Cr has 6 O (2 at 1.88 and 4 at 1.90 Å) [CrO₆ octahedron, angles 80 to 100°]. O has 3 Cr (1 at 1.88 and 2 at 1.90 Å). The shortest Cr–Cr distance is 2.91 Å.", "Formation energy: −2.245 eV per atom, from antiferromagnetic bcc Cr (space group Im-3m) and O₂ molecules.", "Magnetism: ferromagnetic, with a net moment of 2.00 μB per formula unit (μ₀M = 0.831 T). The moments within atomic spheres, whose radii are about 0.4 of each atom's shortest bond and so grow with it, are Cr 1.82, O −0.11 μB.", "This is the lowest state found from 16 collinear starts. On the structure relaxed from parallel spins, rougher runs with fewer k-points give the states these energies in meV per Cr, by the share of Cr–Cr pairs that are opposed: parallel, 0; none at 2.91 Å, 1/4 at 3.43 Å and half at 4.39 Å, +49; half at 2.91 Å, 1/4 at 3.43 Å and none at 4.39 Å, +74; none at 2.91 Å, half at 3.43 Å and half at 4.39 Å, +86; all at 2.91 Å, half at 3.43 Å and half at 4.39 Å, +170. With each relaxed and with the full k-points, the best other state lies 49 meV per Cr higher. The best other state turns over less often than the simplest orders do, as with two layers up and two down, or unevenly, as with one spin in four. The lowest of those simplest orders lies at +151 meV per Cr with the full k-points. The list leaves out further states, from +154 up.", "Band gap (r²SCAN+rVV10): none, so it is a metal. Its electrons could fill whole bands, but these overlap the next by at least 1.11 eV. The density of states at the Fermi level, averaged over about 0.1 eV, is 0.14 per eV per atom. Its spin polarisation is 100%, in favour of the majority spin. It is a half-metal: the minority spin has a gap of 2.47 eV, with the Fermi level 0.99 eV above the gap's lower edge."]}, "run_times": {"this_calculation": ["r²SCAN+rVV10 single point, 19 runs: from 2 s (6 atoms, 300 k-points, light settings) to 38 s (12 atoms, 192 k-points, spin-polarised, light settings) on 4 vCPUs, summing to 4.3 min.", "r²SCAN+rVV10 single point, 8 runs (spin-polarised): from 9 s (12 atoms, 192 k-points, light settings) to 64 s (24 atoms, 390 k-points) on 16 vCPUs, summing to 4.0 min.", "r²SCAN+rVV10 relaxation, 6 runs (spin-polarised): from 21 s (6 atoms, 648 k-points, 8 steps) to 2.0 min (24 atoms, 180 k-points, 8 steps) on 16 vCPUs, summing to 6.9 min.", "r²SCAN+rVV10 single point with band energies (6 atoms, 1,536 k-points, bands at 344 k-points, spin-polarised): 12 s on 16 vCPUs (AMD EPYC).", "r²SCAN+rVV10 single point with band energies (6 atoms, 1,536 k-points, bands at 8 k-points, spin-polarised): 19 s on 4 vCPUs (AMD EPYC).", "Together these used 3.3 vCPU-hours."]}}